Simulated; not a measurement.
{"formula": "Na2MnGe2Se6", "space_group": "I4/mcm", "property": "relaxed structure and ground state", "method": {"name": "PBE+U (U = 3.9 eV on Mn)", "program": "dft", "in_general": "The crystal is relaxed with density functional theory in a plane-wave PAW code, using PBE+U, with spin. That is PBE, a GGA functional, with Dudarev's U of 2.4 eV on V, 2.8 eV on Cr, 3.9 eV on Mn, 3.5 eV on Fe, 3.32 eV on Co, 6.2 eV on Ni, 4.38 eV on Mo and 6.2 eV on W. DFT starts from a learned potential's guess (PET-MAD or PET-OMat) where that lies near the starting structure, and from the starting structure too where the guess goes far. A few collinear magnetic orders are tried wherever a moment survives, and the relaxation keeps the starting symmetry unless such an order, or an order of the orbitals, lowers it. All this is at 0 K, for perfectly ordered crystals, without zero-point energy, spin–orbit coupling or long-range dispersion forces. Each U acts on the metal's d orbitals, made orthogonal to its neighbours' orbitals. The values are those that Wang et al. use (2021, Sci. Rep. 11, 15496), but we refitted V's, Cr's and Fe's to measured enthalpies, since theirs act on other orbitals and are too strong on these. With a U the d electrons can settle in several states. So where a magnetic ion's electrons have a choice of orbitals, or a magnet has little or no gap, the DFT code searches for the lowest state within the cell. Where its orbitals have less symmetry than the crystal, the atoms are free to follow.", "caveats": ["The U was chosen for oxides and halides. In our tests with r²SCAN and its own U on 17 magnetic insulators of Cr to Ni with S, Se or Te, the gaps missed the measured ones by 0.6 eV on average with that U, and by 0.7 without. Those of Cr and Mn stayed too narrow, and those of FePS₃, La₂Co₂O₃Se₂ and NiS₂ became about 1 eV too wide. It also gave gaps of about 1.5 eV to NiS, which is probably a metal (Panda et al., arXiv:1311.7443), and to FeS as it relaxed from NiS's structure, though its real form has 0.04 (quoted by Ricci and Bousquet, arXiv:1511.01327).", "The reference energies of O₂, F₂, Cl₂ and each metal with a U, and most values of U, were fitted to measured formation enthalpies, which may have included this crystal's."]}, "notes": ["The U was chosen for oxides and halides. In our tests with r²SCAN and its own U on 17 magnetic insulators of Cr to Ni with S, Se or Te, the gaps missed the measured ones by 0.6 eV on average with that U, and by 0.7 without. Those of Cr and Mn stayed too narrow, and those of FePS₃, La₂Co₂O₃Se₂ and NiS₂ became about 1 eV too wide. It also gave gaps of about 1.5 eV to NiS, which is probably a metal (Panda et al., arXiv:1311.7443), and to FeS as it relaxed from NiS's structure, though its real form has 0.04 (quoted by Ricci and Bousquet, arXiv:1511.01327)."], "caution": "Some of these results are doubtful; see the notes after them.", "structure": {"cell": {"a": 7.98, "c": 19.438}, "sites": [["Na", "8f", 0, 0, 0.1176], ["Mn", "4b", 0, 0.5, 0.25], ["Ge", "8g", 0, 0.5, 0.0832], ["Se", "8h", 0.1611, 0.6611, 0], ["Se", "16l", 0.1678, 0.6678, 0.3431]], "relaxed_in": "PBE+U (U = 3.9 eV on Mn)", "starting_structure": "a measured one from the Crystallography Open Database", "before_relaxation": {"space_group": "I4/mcm", "cell": {"a": 7.772, "c": 19.077}, "sites": [["Na", "8f", 0, 0, 0.113], ["Mn", "4b", 0, 0.5, 0.25], ["Ge", "8g", 0, 0.5, 0.0842], ["Se", "8h", 0.1624, 0.6624, 0], ["Se", "16l", 0.1705, 0.6705, 0.3423]]}}, "values": {"volume_Å3_per_atom": 28.13, "density_g_per_cm3": 3.86, "formation_energy_eV_per_atom": -0.66, "band_gap_eV": 1.56, "least_direct_gap_eV": 1.62, "magnetic_order": "antiferromagnetic", "net_spin_moment_μB_per_formula_unit": 0.0, "largest_atomic_spin_moment_μB": 4.45}, "measured": ["Measured at 153 K: a = 7.772 Å and c = 19.077 Å (Zhou et al., Journal of Materials Chemistry C, 2016; COD 7235124). The relaxed volume is 7.4% larger. In the measured cell, the relaxed fractional coordinates put every atom within 0.09 Å of its measured place."], "notes_on_the_results": {"notes": ["Relaxed Na₂MnGe₂Se₆: space group I4/mcm, 22 atoms in the primitive cell, 28.13 Å³ per atom, 3.86 g/cm³", "Neighbours: Na has 4 Se at 3.07 Å [NaSe₄, all to one side, with angles of 86 and 151°]. Mn has 4 Se at 2.62 Å [MnSe₄ tetrahedron, angles 93 to 118°]. Ge has 4 Se (2 at 2.37 and 2 at 2.43 Å) [GeSe₄ tetrahedron, angles 97 to 114°]. Se1 has 2 Ge at 2.43 Å (83° apart). Se2 has 1 Ge at 2.37 Å, 1 Mn at 2.62 Å (Ge–Se–Mn 81°) and 2 Na at 3.07 Å. The shortest Ge–Ge distance is 3.24 Å and Mn–Ge 3.24 Å.", "DFT ends in this structure both from the starting structure and from a learned potential's guess.", "Formation energy: −0.660 eV per atom, from bcc Na (space group Im-3m), Mn's fitted energy, Ge (space group Fd-3m) and trigonal Se (space group P3_121).", "Magnetism: antiferromagnetic, with no net moment. Spins are opposed in all of the Mn–Mn pairs at 5.64 Å and in none at 7.98 Å. The spins form alternating (100) layers, 4.0 Å apart. The moments within atomic spheres, whose radii are about 0.4 of each atom's shortest bond and so grow with it, are Mn ±4.45 μB.", "This is the lowest state found from seven collinear starts. On the structure relaxed from parallel spins, rougher runs with fewer k-points give the states these energies in meV per Mn, by the share of Mn–Mn pairs that are opposed: this order (all at 5.64 Å and none at 9.72 Å), −2.7; half at 5.64 Å and half at 9.72 Å, −2.3; none at 5.64 Å and all at 9.72 Å, −1.9; half at 5.64 Å and all at 9.72 Å, −1.7; parallel, 0. With the full k-points, and relaxed only where that promised a gain, this state lies 3.0 meV per Mn below parallel spins. Relaxing this order promised next to no gain, so its structure is the one to which the parallel start relaxed. The list leaves out further states, from −1.7 up.", "Occupations of the d shells' natural orbitals, out of 1 for each spin, with U = 3.9 eV on Mn: Mn, majority 1.00, 0.99 × 4 and minority 0.09 × 2, 0.04, 0.03, 0.02.", "Band gap (PBE+U): 1.56 eV, indirect. The least direct gap is 1.62 eV. That is in the zone of the magnetic cell, which is twice as large as the crystal's primitive cell and folds its bands.", "The formation energy rests on energies that were fitted to oxides and halides. In our tests in r²SCAN+U such fitted energies missed the enthalpies of 11 chalcogenides and nitrides of Ti, Cr, Mn, Ce and uranium by 0.05 eV per atom on average. Several other such compounds missed by 0.25 to 0.8, and crystals like those get no formation energy here."], "on_the_method": {"caveats": ["The formation energy rests on energies that were fitted to oxides and halides. In our tests in r²SCAN+U such fitted energies missed the enthalpies of 11 chalcogenides and nitrides of Ti, Cr, Mn, Ce and uranium by 0.05 eV per atom on average."]}}, "run_times": {"this_calculation": ["PBE+U single point, 12 runs (spin-polarised): from 20 s (22 atoms, 9 k-points, light settings) to 72 s (22 atoms, 75 k-points) on 4 vCPUs (Intel Xeon), summing to 8.9 min.", "PBE+U single point, 2 runs (44 atoms, spin-polarised): 24 s (16 k-points, light settings) and 38 s (32 k-points) on 16 vCPUs (Intel Xeon).", "PBE+U relaxation (22 atoms, 16 k-points, spin-polarised, 7 steps): 40 s on 16 vCPUs (AMD EPYC).", "PBE+U relaxation (22 atoms, 9 k-points, spin-polarised, 5 steps): 33 s on 4 vCPUs (Intel Xeon).", "PBE+U single point with band energies, 2 runs (44 atoms, 32 k-points, spin-polarised): 81 s (bands at 16 k-points) and 84 s (bands at 13 k-points) on 16 vCPUs (Intel Xeon).", "Together these used 1.8 vCPU-hours."]}}